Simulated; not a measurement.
{"formula": "TiMo2Ga2", "space_group": "P4/mbm", "property": "Bader charges", "method": {"name": "r²SCAN, with Bader's analysis of the density", "program": "our DFT code", "known_error": "In our tests on over 100 crystals, our DFT code's and VASP's mean charges of an element differed by 0.01 e in the median, and by about 0.3 e at most, in perchlorates, where our DFT code's match a calculation with all the electrons."}, "notes": ["A Bader charge is not an oxidation state: in a salt it's usually smaller, and in an alloy it also counts how the atoms share the space.", "Our own script averages the atoms' charges, and gives any maximum of the density on a bond between two like atoms of a non-metal or metalloid to those atoms.", "Electrons between the atoms, as in an electride, count as an atom's unless the density has a maximum there."], "structure": {"cell": {"a": 6.69, "c": 3.422}, "sites": [["Ti", "2a", 0, 0, 0], ["Mo", "4h", 0.1736, 0.6736, 0.5], ["Ga", "4g", 0.3718, 0.8718, 0]], "relaxed_in": "r²SCAN", "starting_structure": "a calculated one from the Alexandria database"}, "values": {"mean_charges_e": {"Ti": 1.29, "Mo": -0.02, "Ga": -0.62}, "mean_basin_volumes_Å3": {"Ti": 11.0, "Mo": 18.0, "Ga": 14.8}}, "ground_state": {"method": "r²SCAN", "program": "our DFT code", "energy_above_hull_meV_per_atom": 75, "magnetic_order": "none"}, "run_times": {"this_property": ["Our DFT code, r²SCAN single point with Bader charges (10 atoms, 576 k-points): 38 s on 4 vCPUs (Intel Xeon)."]}}